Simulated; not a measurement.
{"formula": "SrAu2SiS4", "space_group": "I222", "property": "lattice thermal conductivity", "of": {"temperature_K": 300}, "method": {"name": "harmonic phonons by finite displacements in r²SCAN+rVV10", "program": "Our DFT code for the forces and phonopy 4.13 for the interpolation, with our own scripts for the force constants and sums", "known_error": "In our tests of r²SCAN, 11 of 136 crystals with a measured structure had an imaginary mode, and in 7 crystals whose lowest mode was at 20i to 73i cm⁻¹, VASP's lay within 9 cm⁻¹ of it."}, "notes": ["Wavevectors q are in the reciprocal axes of the conventional cell.", "The values leave out spin–orbit coupling."], "caution": "The crystal's structure or ground state is in some doubt; see the notes after the results.", "values": {"conductivity_W_per_m_K": null}, "structure": {"cell": {"a": 6.254, "b": 7.445, "c": 7.91}, "sites": [["Sr", "2a", 0, 0, 0], ["Au", "4h", 0.5, 0.3053, 0], ["Si", "2d", 0, 0.5, 0], ["S", "8k", 0.1901, 0.332, 0.838]], "relaxed_in": "r²SCAN+rVV10", "starting_structure": "a calculated one from the Alexandria database"}, "ground_state": {"method": "r²SCAN+rVV10", "program": "our DFT code", "energy_above_hull_meV_per_atom": 54, "magnetic_order": "none"}, "notes_on_the_results": {"notes": ["No conductivity was calculated, since the Boltzmann equation needs every phonon to be real.", "There are imaginary modes at 2 of the 5 wavevectors that were calculated. The lowest calculated mode is 13i cm⁻¹ at the zone-boundary point q = (0, 0, 1). It has 82% of its kinetic energy on Sr and 16% on S, and moves the atoms mostly along c. Sr moves furthest. So the crystal would probably distort at 0 K, unless zero-point motion prevents it. Heat can make such a structure stable, which harmonic phonons can't show.", "The remaining notes are on the crystal's structure and ground state.", "At its size, the gap in r²SCAN+rVV10 is typically 20 to 40% too narrow, by our tests, and can be under half the real one."]}, "run_times": {"this_property": ["Our DFT code, r²SCAN+rVV10 single point (8 atoms, 192 k-points): 20 s on 4 vCPUs (AMD EPYC).", "Our DFT code, r²SCAN+rVV10 single point, 57 runs: from 8 s (8 atoms, 192 k-points) to 21 s (16 atoms, 96 k-points) on 16 vCPUs (AMD EPYC), summing to 14 min.", "Our DFT code, r²SCAN DFPT permittivity and Born charges with their ground state (8 atoms, 96 k-points, further k-points of its own for the field's response): 21 s on 16 vCPUs (AMD EPYC).", "phonopy, phonon spectrum and thermal properties from given force constants (8 atoms): 2 s on 4 vCPUs (AMD EPYC).", "phonopy, phonon density of states from given force constants (8 atoms): 2 s on 4 vCPUs (AMD EPYC).", "Together these used 3.8 vCPU-hours."]}}